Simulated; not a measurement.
{"material": "Co(0001) on HfSiO₄(101) (zircon structure)", "family": "metal films on oxides and halides", "design": {"metal": "Co(0001)", "substrate": "HfSiO4(101)"}, "interface": "Co(0001) on HfSiO₄(101) (zircon structure)", "metal_structure": "hcp", "model": "A clean film on a clean face, at 0 K. It is strained to a common cell with at least six of its atoms to a layer, and never to a smaller one or a multiple of that, even where the two lattices match, so it usually meets the face at many different sites. The work of adhesion is the work to part them, or twice the metal's surface energy if that is less. The contact angle follows from it by the Young–Dupré equation.", "method": "r²SCAN+rVV10 with PAW at 450 eV, in the DFT code. The learned potential PET-MAD searched for the face's reconstruction and the film's placing, and DFT relaxed the lowest that it found, with the ceramic's lower half held and the film's outer layers rigid. There is no dipole correction. Each material's crystal and surface energy, and an insulator's band edges, were calculated once beforehand, and aren't among this design's timed runs.", "check_against_measurements": {"summary": "The work of adhesion was compared with published wetting, mostly read at second hand (Harding 1970, Ogino 1973, Li 1992, Gladkikh 2015, and others). Nearly all is of liquid drops, whose works were divided by 0.78, the median ratio of the liquids' measured tensions to the calculated surface energies. On 46 pairs, changes were 0.73 J/m² off, against 0.84 for predicting none, but changes of substrate alone were no better than predicting none, and Fe, Co and Ni on silica came out about 1 J/m² too low. So the least change is supported only for a change of metal. A single contact angle, fitted to all pairs, does better, at 0.60. Pairs that reacted in the laboratory were left out, though some are allowed here, such as Ti on MgO. The angle was not scored, and the height and the barrier are unchecked. Three pairs that were found later, on Y₂O₃ and BaTiO₃, were missed by 0.4 to 0.6 J/m², and leave those figures nearly as they are. Only 16 of the listed crystals were compared, so the rest are unchecked, as are films of Sb, Bi and compounds.", "properties": {"work of adhesion": {"bar": "missed, with an error in a change of 0.73 J/m² where at most 0.45 was allowed, and 73% of signs right where 80% were needed", "least_change_taken_as_resolved": "0.8 J/m²"}}, "failed": {"a work of adhesion's change between two substrates": "an error in a change of 0.68 J/m², against a bar of 0.45 and 0.60 for predicting no change"}}, "warnings": ["The pair was screened for reactions by a potential with no spin, which can miss this metal's."], "work_of_adhesion_J_per_m2": 1.39, "work_to_part_J_per_m2": 1.39, "work_to_part_before_sides_relax_J_per_m2": 1.82, "work_to_part_by_PET_MAD_J_per_m2": 1.41, "given_back_as_sides_relax_J_per_m2": {"film": 0.23, "ceramic": 0.2}, "contact_angle_degrees": 117, "metal_surface_energy_J_per_m2": 2.55, "ceramic_surface_energy_mean_of_both_faces_J_per_m2": 2.01, "first_layer_above_highest_ceramic_atom_angstrom": 2.18, "first_layer_to_nearest_ceramic_atom": {"Co–Hf": {"least_angstrom": 2.52, "mean_angstrom": 3.06, "film_atoms": 11, "film_atoms_near_the_least": 2, "near_means_within_angstrom": 0.35}, "Co–O": {"least_angstrom": 2.09, "mean_angstrom": 2.65, "film_atoms": 11, "film_atoms_near_the_least": 4, "near_means_within_angstrom": 0.35}, "Co–Si": {"least_angstrom": 3.11, "mean_angstrom": 3.71, "film_atoms": 11, "film_atoms_near_the_least": 4, "near_means_within_angstrom": 0.35}}, "in_the_top_angstrom_of_a_cell_of_the_bare_face": "4 O, 1 Hf and 1 Si", "area_angstrom2": 58.3, "film_principal_strains": [0.0304, -0.023], "angle_as_laid_between_film_shortest_in_plane_bond_and_face_shortest_repeat_degrees": 11.5, "k_mesh": [4, 3, 1], "electron_barrier_with_HSE06_edges_eV": 3.75, "ceramic_HSE06_gap_on_its_mesh_eV": 7.3, "barrier_range_over_the_middle_atoms_eV": 0.76, "barrier_definition": "The bulk's HSE06 conduction edge, lined up on the electrostatic potential at the slab's middle atoms, less the slab's r²SCAN+rVV10 Fermi level. The range is the span of those atoms' line-ups. That span is between single sites of a thin, relaxed slab, and isn't the mean's error. In 173 test designs the innermost atoms alone moved the mean by at most about 0.25 eV.", "bulk_HSE06_and_r2SCAN_edges_seconds_on_16_CPUs": 36, "structure_relaxed_by_PET_MAD": {"cell_angstrom": [[3.907, 5.278, 0.0], [-7.13, 5.278, 0.0], [0.0, 0.0, 26.214]], "elements": ["Hf", "Hf", "O", "O", "O", "O", "O", "O", "O", "O", "Si", "Si", "Si", "Si", "O", "O", "O", "O", "O", "O", "O", "O", "Hf", "Hf", "Hf", "Hf", "O", "O", "O", "O", "O", "O", "O", "O", "Si", "Si", "Si", "Si", "O", "O", "O", "O", "O", "O", "O", "O", "Hf", "Hf", "Co", "Co", "Co", "Co", "Co", "Co", "Co", "Co", "Co", "Co", "Co", "Co", "Co", "Co", "Co", "Co", "Co", "Co", "Co", "Co", "Co", "Co", "Co", "Co", "Co", "Co", "Co", "Co", "Co", "Co", "Co", "Co", "Co", "Co", "Co", "Co", "Co", "Co", "Co", "Co", "Co", "Co", "Co", "Co"], "positions_angstrom": [[0.787, 1.461, 5.626], [-0.824, 6.739, 5.626], [1.772, 3.197, 5.501], [-3.746, 3.197, 5.501], [3.321, 5.29, 5.5], [-2.197, 5.29, 5.5], [-2.447, 7.94, 5.895], [-0.836, 2.662, 5.895], [-4.787, 5.587, 6.289], [0.731, 5.587, 6.289], [2.073, 4.594, 6.246], [-3.445, 4.594, 6.246], [-0.78, 2.62, 7.476], [-2.392, 7.898, 7.476], [0.556, 1.631, 7.64], [-1.056, 6.909, 7.64], [2.191, 4.507, 7.919], [-3.328, 4.507, 7.919], [-3.66, 7.317, 8.279], [-2.049, 2.039, 8.279], [-0.594, 4.003, 8.279], [-2.206, 9.281, 8.279], [-5.066, 5.793, 8.593], [0.452, 5.793, 8.593], [-3.973, 9.066, 9.626], [-2.361, 3.792, 9.646], [-6.81, 5.558, 10.026], [-1.296, 5.57, 10.041], [-5.366, 7.533, 9.985], [0.167, 7.528, 10.096], [1.425, 5.103, 10.336], [-4.081, 5.069, 10.354], [-2.445, 7.962, 10.661], [-0.847, 2.662, 10.645], [0.476, 1.698, 10.785], [-1.152, 6.964, 10.858], [1.563, 4.977, 11.964], [-3.915, 4.969, 11.985], [-4.3, 9.235, 11.878], [-2.587, 4.022, 11.956], [0.598, 1.672, 12.383], [-1.156, 6.884, 12.48], [0.254, 4.452, 12.76], [-5.112, 4.255, 12.808], [-3.788, 6.392, 12.758], [1.943, 6.27, 12.865], [-2.789, 8.201, 12.752], [-1.074, 2.872, 12.768], [3.159, 7.943, 15.184], [2.385, 5.632, 14.779], [5.563, 8.357, 14.909], [1.589, 9.79, 14.914], [0.817, 7.505, 14.915], [3.958, 10.165, 14.729], [0.026, 11.743, 14.729], [-0.84, 9.363, 14.739], [2.474, 12.078, 14.711], [-2.399, 11.363, 14.845], [-3.218, 8.96, 15.089], [2.888, 9.453, 16.821], [2.064, 6.897, 16.844], [5.284, 9.802, 16.743], [1.315, 11.317, 16.716], [0.521, 8.856, 16.747], [-0.248, 6.428, 16.734], [-0.281, 13.112, 16.787], [-1.049, 10.74, 16.718], [-1.774, 8.344, 16.758], [4.561, 7.389, 16.844], [-3.435, 10.421, 16.781], [3.162, 7.92, 18.71], [2.39, 5.521, 18.71], [5.524, 8.4, 18.71], [1.573, 9.84, 18.71], [0.8, 7.441, 18.71], [3.935, 10.32, 18.71], [-0.016, 11.759, 18.71], [-0.789, 9.36, 18.71], [2.346, 12.239, 18.71], [-2.378, 11.279, 18.71], [-3.151, 8.88, 18.71], [2.89, 9.36, 20.714], [2.118, 6.961, 20.714], [5.252, 9.84, 20.714], [1.301, 11.279, 20.714], [0.528, 8.88, 20.714], [-0.244, 6.481, 20.714], [-0.289, 13.198, 20.714], [-1.061, 10.799, 20.714], [-1.834, 8.4, 20.714], [4.479, 7.441, 20.714], [-3.423, 10.32, 20.714]]}, "structure_relaxed_by_DFT": {"cell_angstrom": [[3.907, 5.278, 0.0], [-7.13, 5.278, 0.0], [0.0, 0.0, 26.214]], "elements": ["Hf", "Hf", "O", "O", "O", "O", "O", "O", "O", "O", "Si", "Si", "Si", "Si", "O", "O", "O", "O", "O", "O", "O", "O", "Hf", "Hf", "Hf", "Hf", "O", "O", "O", "O", "O", "O", "O", "O", "Si", "Si", "Si", "Si", "O", "O", "O", "O", "O", "O", "O", "O", "Hf", "Hf", "Co", "Co", "Co", "Co", "Co", "Co", "Co", "Co", "Co", "Co", "Co", "Co", "Co", "Co", "Co", "Co", "Co", "Co", "Co", "Co", "Co", "Co", "Co", "Co", "Co", "Co", "Co", "Co", "Co", "Co", "Co", "Co", "Co", "Co", "Co", "Co", "Co", "Co", "Co", "Co", "Co", "Co", "Co", "Co"], "positions_angstrom": [[0.787, 1.461, 5.626], [-0.824, 6.739, 5.626], [1.772, 3.197, 5.501], [-3.746, 3.197, 5.501], [3.321, 5.29, 5.5], [-2.197, 5.29, 5.5], [-2.447, 7.94, 5.895], [-0.836, 2.662, 5.895], [-4.787, 5.587, 6.289], [0.731, 5.587, 6.289], [2.073, 4.594, 6.246], [-3.445, 4.594, 6.246], [-0.78, 2.62, 7.476], [-2.392, 7.898, 7.476], [0.556, 1.631, 7.64], [-1.056, 6.909, 7.64], [2.191, 4.507, 7.919], [-3.328, 4.507, 7.919], [-3.66, 7.317, 8.279], [-2.049, 2.039, 8.279], [-0.594, 4.003, 8.279], [-2.206, 9.281, 8.279], [-5.066, 5.793, 8.593], [0.452, 5.793, 8.593], [-3.969, 9.065, 9.638], [-2.356, 3.792, 9.656], [-6.81, 5.565, 10.005], [-1.294, 5.574, 10.013], [-5.37, 7.536, 9.983], [0.16, 7.536, 10.048], [1.426, 5.091, 10.318], [-4.072, 5.077, 10.345], [-2.458, 7.959, 10.635], [-0.855, 2.664, 10.636], [0.468, 1.699, 10.779], [-1.152, 6.974, 10.822], [1.565, 4.969, 11.949], [-3.919, 4.975, 11.983], [-4.27, 9.25, 11.883], [-2.589, 4.015, 11.971], [0.568, 1.651, 12.377], [-1.128, 6.903, 12.428], [0.278, 4.379, 12.731], [-5.144, 4.279, 12.771], [-3.752, 6.385, 12.765], [1.872, 6.303, 12.807], [-2.758, 8.178, 12.74], [-1.086, 2.838, 12.766], [3.129, 7.99, 15.268], [2.348, 5.608, 14.906], [5.495, 8.382, 15.0], [1.499, 9.837, 15.077], [0.778, 7.428, 15.031], [3.875, 10.214, 14.732], [-0.02, 11.777, 14.855], [-0.896, 9.344, 14.82], [2.362, 12.194, 15.022], [-2.458, 11.334, 14.964], [-3.249, 8.963, 15.172], [2.899, 9.409, 17.014], [2.097, 6.882, 16.999], [5.251, 9.796, 16.846], [1.262, 11.272, 16.937], [0.523, 8.813, 16.942], [-0.249, 6.41, 16.92], [-0.298, 13.108, 16.967], [-1.051, 10.72, 16.815], [-1.811, 8.362, 16.938], [4.506, 7.364, 17.001], [-3.432, 10.323, 17.019], [3.121, 7.943, 18.995], [2.348, 5.544, 18.995], [5.483, 8.422, 18.995], [1.531, 9.862, 18.995], [0.759, 7.463, 18.995], [3.893, 10.342, 18.995], [-0.058, 11.781, 18.995], [-0.83, 9.382, 18.995], [2.304, 12.261, 18.995], [-2.42, 11.301, 18.995], [-3.192, 8.902, 18.995], [2.848, 9.382, 20.999], [2.076, 6.983, 20.999], [5.21, 9.862, 20.999], [1.259, 11.301, 20.999], [0.487, 8.902, 20.999], [-0.286, 6.503, 20.999], [-0.33, 13.22, 20.999], [-1.103, 10.822, 20.999], [-1.875, 8.422, 20.999], [4.438, 7.463, 20.999], [-3.464, 10.342, 20.999]]}, "run_times": ["search of a film's placings with PET-MAD (92 atoms): 74 s on 16 vCPUs (AMD EPYC).", "r²SCAN+rVV10 relaxation of a slab, 5 runs (44 to 92 atoms): 84 to 885 s each on 16 vCPUs (AMD EPYC).", "r²SCAN+rVV10 levels of a slab (92 atoms): 139 s on 16 vCPUs (AMD EPYC)."]}